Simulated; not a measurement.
{"formula": "K2ThSeS2", "space_group": "C2/m", "property": "point defect", "of": {"defect": "S on Se's site"}, "method": {"name": "r²SCAN+rVV10 supercell at one k-point, searched from several starting structures in PBEsol, corrected for its size, and set against HSE06's band edges", "program": "VASP 6.6.1, with our DFT code for the band edges and the permittivity, and pydefect 0.10.1 for the correction"}, "notes": ["Charges from +2 to −2 were calculated, in a supercell of 48 atoms whose images lie 11.7 Å apart. There, at one mean-value k-point, away from Γ, VASP relaxed 16 defect structures with PBEsol, and then, with r²SCAN+rVV10, the best at each charge that the defect held. A relaxation stops, often at its first step in the second functional, once it is predicted to gain under 4 meV more in the first or 8 meV in the second, and that gain is counted. One that runs out of steps may have up to 50 meV left. The size correction (after Kumagai and Oba) uses a static permittivity of 7.9 to 12.6 by axis.", "An electron that might trap itself beside it wasn't sought. Only the nearest neighbours are listed, so longer bonds may be left out. HSE06 often makes so wide a gap too narrow, by a few tenths of an eV or, in the widest, by over 2 eV, so levels may lie further from one edge or both than is given, and one just inside the true gap may be missed. The edges' error also passes into the formation energies of charged states, and of those with a shallow or localised carrier.", "The remaining notes are on the crystal's structure and ground state.", "The gap in r²SCAN+rVV10 is typically 20 to 30% too narrow, by our tests."], "caution": "Some of these results are doubtful; see the notes after them.", "structure": {"cell": {"a": 7.461, "b": 12.997, "c": 7.827, "beta": 109.2}, "sites": [["K", "2a", 0, 0, 0], ["K", "2d", 0, 0.5, 0.5], ["K", "4g", 0, 0.3378, 0], ["Th", "4h", 0, 0.1721, 0.5], ["Se", "4i", 0.2124, 0, 0.7196], ["S", "8j", 0.2424, 0.1845, 0.291]], "relaxed_in": "r²SCAN+rVV10", "starting_structure": "a calculated one, made by putting other elements into a structure from the Materials Project or the Crystallography Open Database and relaxing it with the learned potential PET-OMat"}, "values": {"host_band_gap_eV": 3.66, "stable_charges": [0], "transition_levels": [], "formation_energy_with_fermi_level_at_valence_band_top_eV": {"0": -0.04}, "formation_energy_with_fermi_level_in_mid_gap_eV": -0.04, "growth_for_these_energies": {"favours_the_defect": "most", "chemical_potentials_from_elements_at_0_K_eV": {"S": -0.38, "Se": -0.11}, "in_equilibrium_with": ["the phases into which the crystal would decompose, in its place", "solid K₂ThS₃ from Alexandria", "solid K₂ThSe₃ from Alexandria"]}}, "ground_state": {"method": "r²SCAN+rVV10", "program": "our DFT code", "energy_above_hull_meV_per_atom": 6, "magnetic_order": "none"}, "notes_on_the_results": {"notes": ["Aligned by the mean electrostatic potential, HSE06's valence-band top lies 0.32 eV below r²SCAN+rVV10's, and its conduction-band bottom 0.20 eV above r²SCAN+rVV10's, whose gap is 3.15 eV with the supercell's settings. These values leave out spin–orbit coupling, which narrows the ground state's gap by 0.06 eV. Unless it is said below, a deep level stays put while those edges move, so its depth changes by that edge's shift.", "At a charge of 0, it has 2 Th at 2.82 Å and 4 K at 3.07 to 3.32 Å, where Se had 2 Th at 2.95 Å and 4 K at 3.10 to 3.28 Å. At a charge of +1 the defect has the localised hole. 44% of its orbital is on one Se, with 30% on one S nearby. The Se's 2 bonds to Th, of 2.94 Å, lengthen by 0.05 Å, and its 4 bonds to K, of 3.10 to 3.27 Å, lengthen by between 0.02 and 0.18 Å. The Se moves 0.20 Å relative to those neighbours.", "At a charge of +2 it or the atoms near it can rearrange, but the best such structure that was found misses being stable by 0.04 eV where it comes nearest: it has 2 Th at 2.77 to 2.83 Å and 4 K at 3.03 to 3.35 Å, where Se had 2 Th at 2.95 Å and 4 K at 3.10 to 3.28 Å, and 2 S atoms have moved 0.7 to 0.8 Å off their sites, and two S have formed a bond of 2.14 Å.", "These energies put the crystal 6 meV per atom above its competing phases of other formulas, which is within the functional's error, so it is taken as level with them, which narrows the chemical potentials' range or fixes them.", "The following capture's numbers are only for information, and aren't settled, since the energy of one of its two charges isn't. At a charge of +1 the defect can capture an electron from the conduction-band bottom, which frees 3.32 eV. The atoms then move, by 6.1 amu^½ Å in mass-weighted distance, and give 0.93 eV to phonons, so the emission peaks at 2.39 eV. Of that relaxation, 0.23 eV is the correction for the cell's size, mostly for the ions' polarisation beyond it. The motion and its forces are only those within the cell. By the forces that set off that motion, the phonons' mean energy is 21 meV, and so the Huang–Rhys factor is 45. That makes the band 0.33 eV wide at half its height in the cold, and 0.53 eV at 300 K. The two states' parabolas cross 1.5 eV up, which is the classical barrier to capture without light. Any error in HSE06's gap passes into these energies.", "Much of the conduction-band bottom lies on Th, whose 5f levels r²SCAN+rVV10 misplaces, so the defect's levels are less sure than usual.", "A hole traps itself beside it by 0.34 eV, and in the perfect crystal by 0.43 eV, so the defect hardly binds it, and the energy and levels at a charge of +1 aren't counted.", "These numbers aren't settled, and are only for information. With the Fermi level at the valence-band top, the formation energy came out at −0.33 eV at a charge of +2 and −0.38 eV at +1. A localised carrier's energy is from an orbital of the distorted cell without it, and moves with its band edge from r²SCAN to HSE06. Counted from the valence-band top, the runs put the level (+1/0) at 0.34 eV.", "When neutral it costs about nothing, so it mixes freely with the host."], "on_the_method": {"known_error": "This sort of defect wasn't checked systematically, but donors' levels deeper than 0.1 eV were 0.4 eV from measured ones on average, and anion vacancies' 0.6 eV; formation energies were 0.5 eV off for Schottky and Frenkel pairs, nearly all in halides, and a like calculation of neutral oxygen vacancies was 0.8 eV off."}}, "run_times": {"this_property": ["Our DFT code, r²SCAN single point, 2 runs (12 atoms): 9 s (3×3×3 k-mesh) and 28 s (108 k-points) on 4 vCPUs (Intel Xeon).", "Our DFT code, r²SCAN single point with band energies (12 atoms, 3×3×3 k-mesh, bands at 69 k-points): 14 s on 16 vCPUs (Intel Xeon).", "Our DFT code, r²SCAN single point with band energies, 2 runs (12 atoms): 16 s (3×3×3 k-mesh, bands at 10 k-points) and 23 s (4×4×4 k-mesh, bands at 4 k-points) on 4 vCPUs (Intel Xeon).", "Our DFT code, HSE06 single point with band energies (12 atoms, 20 k-points, bands at 1 k-point): 59 s on 16 vCPUs (Intel Xeon).", "Our DFT code, r²SCAN DFPT Γ-point phonons, permittivity and Born charges with their ground state (12 atoms, 3×3×3 k-mesh, further k-points of its own for the field's response): 19 s on 16 vCPUs (AMD EPYC).", "pydefect, finite-size charge corrections, 21 runs: 2 to 4 s each on 4 vCPUs (AMD EPYC), summing to 59 s.", "Its runs, timed or not, include those on the perfect crystal, and any on an element, but not those behind its hull of competing phases."]}}